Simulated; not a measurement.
{"formula": "NbInSb", "space_group": "Fddd", "property": "electric field gradients and quadrupole couplings", "method": {"name": "r²SCAN", "program": "dft", "known_error": "In our tests on 74 crystals, 83 quadrupole couplings of various elements lay typically 10% from the measured ones, and within 25% four times in five, though small ones can be far off."}, "notes": ["The gradients are for atoms at rest. Vzz is the tensor's principal value of largest size. A coupling is the size of eQVzz/h, for the isotope's tabulated quadrupole moment Q (Stone, IAEA, INDC(NDS)-0833, 2021).", "Spin–orbit coupling is left out, which can move the gradients at and beside In and Sb. In our tests it moved some heavy elements' by next to nothing, and Bi's in Bi₂Se₃ by over half."], "caution": "Some of these results are doubtful; see the notes after them.", "values": {"sites": {"Nb": {"Vzz_1e21_V_per_m2": -9.38, "asymmetry": 0.52, "isotope": "93Nb", "quadrupole_coupling_size_MHz": 72.6, "highest_NQR_line_MHz": 11.8}, "In": {"Vzz_1e21_V_per_m2": -28.2, "asymmetry": 0.67, "isotope": "115In", "quadrupole_coupling_size_MHz": 527, "highest_NQR_line_MHz": 84.6}, "Sb": {"Vzz_1e21_V_per_m2": -16.6, "asymmetry": 0.97, "Vzz_axis": "at 28° to its shortest bond (to Nb)", "isotope": "121Sb", "quadrupole_coupling_size_MHz": 217, "highest_NQR_line_MHz": 57.8}}}, "structure": {"origin_choice": 2, "cell": {"a": 5.466, "b": 9.928, "c": 19.872}, "sites": [["Nb", "16g", 0.125, 0.125, 0.2515], ["In", "16f", 0.125, 0.289, 0.125], ["Sb", "16g", 0.125, 0.125, 0.5498]], "relaxed_in": "r²SCAN", "starting_structure": "a calculated one from the Alexandria database"}, "ground_state": {"method": "r²SCAN", "program": "dft", "energy_above_hull_meV_per_atom": 112, "magnetic_order": "none"}, "notes_on_the_results": {"notes": ["By Löwdin's projections, Sb's p orbital along the axis of Vzz holds 1.18 electrons, and the two across it 1.06 each on average. These counts move charge from anions to cations, so they compare only between sites with like neighbours, and to about 0.03 electron. In our tests an imbalance of under 0.2 electron followed the gradient poorly.", "At Nb and In, a coarser mesh of k-points may change the gradient by up to a quarter, or by 0.04 × 10²¹ V/m² where it is small.", "Where the asymmetry is near 1, Vzz's sign and axis say little."]}, "run_times": {"this_property": ["r²SCAN single point with electric field gradients (12 atoms, 768 k-points): 27 s on 16 vCPUs (Intel Xeon).", "r²SCAN single point with electric field gradients (12 atoms, 320 k-points): 66 s on 4 vCPUs (Intel Xeon).", "r²SCAN single point (12 atoms, 320 k-points): 69 s on 4 vCPUs (Intel Xeon).", "Together these used 16 vCPU-minutes."]}}